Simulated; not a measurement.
{"formula": "C24H32CuN8O4S2", "space_group": "P-1", "property": "band gap and magnetic moments under pressure", "method": {"name": "r²SCAN+rVV10, from cells of slightly less and more volume with the shape and atoms relaxed, at 0 K", "program": "dft", "known_error": "In our tests of r²SCAN on nine mostly stiff crystals without moments, the gap's dE/d ln V was on average 1.0 eV from the measured one and its dE/dP 7 meV per GPa, though a soft crystal's error per GPa can be many times that, and those tests say nothing of a magnet's slopes."}, "notes": ["Its molecules, chains or layers are only weakly bound to one another, so the modulus, and any slope per GPa, is rough.", "The remaining notes are on the crystal's structure and ground state.", "Without a U, the gap in r²SCAN+rVV10 of a compound with moments on an open d shell can be several times too narrow.", "r²SCAN+rVV10 can choose the wrong magnetic order, or give one to a crystal that really has none."], "caution": "Some of these results are doubtful; see the notes after them.", "structure": {"cell": {"a": 7.328, "b": 9.121, "c": 10.389, "alpha": 79.72, "beta": 89.8, "gamma": 75.11}, "sites": [["N", "2i", 0.1257, 0.817, 0.5374], ["N", "2i", 0.159, 0.9548, 0.8458], ["N", "2i", 0.1898, 0.8444, 0.1161], ["N", "2i", 0.2346, 0.4218, 0.0152], ["H", "2i", 0.0455, 0.7112, 0.3433], ["H", "2i", 0.0635, 0.0838, 0.2526], ["H", "2i", 0.182, 0.3356, 0.2075], ["H", "2i", 0.1193, 0.4992, 0.6213], ["H", "2i", 0.1284, 0.6494, 0.9156], ["H", "2i", 0.2026, 0.2179, 0.6463], ["H", "2i", 0.2109, 0.4423, 0.4762], ["H", "2i", 0.2233, 0.7823, 0.4712], ["H", "2i", 0.2383, 0.2997, 0.8683], ["H", "2i", 0.1031, 0.5409, 0.1589], ["H", "2i", 0.3724, 0.5966, 0.958], ["H", "2i", 0.3459, 0.451, 0.1917], ["H", "2i", 0.2893, 0.5242, 0.8278], ["H", "2i", 0.3913, 0.9877, 0.9349], ["H", "2i", 0.3975, 0.0788, 0.2483], ["H", "2i", 0.4727, 0.8412, 0.5636], ["Cu", "1a", 0, 0, 0], ["C", "2i", 0.0491, 0.2062, 0.4791], ["C", "2i", 0.0719, 0.2851, 0.5914], ["C", "2i", 0.0839, 0.9148, 0.7444], ["C", "2i", 0.0889, 0.4487, 0.5384], ["C", "2i", 0.1939, 0.8687, 0.6412], ["C", "2i", 0.2178, 0.2947, 0.9741], ["C", "2i", 0.2148, 0.4375, 0.1515], ["C", "2i", 0.2572, 0.5554, 0.9235], ["C", "2i", 0.3023, 0.7795, 0.2012], ["C", "2i", 0.3409, 0.9556, 0.8491], ["C", "2i", 0.3834, 0.873, 0.643], ["C", "2i", 0.4565, 0.9178, 0.7476], ["O", "2i", 0.1782, 0.171, 0.4059], ["O", "2i", 0.1847, 0.1812, 0.0446], ["S", "2i", 0.4539, 0.6851, 0.32]], "relaxed_in": "r²SCAN+rVV10", "starting_structure": "a measured one from the Crystallography Open Database"}, "values": {"gap_slope_with_pressure_meV_per_GPa": 55.5, "gap_slope_with_log_volume_eV": -0.87, "least_direct_gap_slope_with_log_volume_eV": -0.56, "log_moment_slope_with_log_volume": null, "hydrostatic_bulk_modulus_GPa": 15.6}, "ground_state": {"method": "r²SCAN+rVV10", "program": "dft", "energy_above_hull_meV_per_atom": 180, "band_gap_eV": 1.87, "magnetic_order": "ferromagnetic", "kind_of_order_is_decided_in_this_method": false}, "notes_on_the_results": {"notes": ["With 2% less and more volume (steps of 0.02 in ln V), and the shape and atoms relaxed, in the same magnetic order, the pressure changes by +0.34 and −0.29 GPa, which is a bulk modulus of 15.6 GPa. Each 1% of volume changes a by 0.34%, b by 0.30% and c by 0.30%, and the angles too.", "The r²SCAN+rVV10 gap changes by +17 meV when squeezed and by −17 meV when stretched, so dE/d ln V is −0.87 eV and dE/dP is 55.5 meV per GPa.", "The least direct gap changes by +11 meV when squeezed and by −12 meV when stretched, so its dE/d ln V is −0.56 eV and its dE/dP is 35.6 meV per GPa.", "The moments are too weak for a slope, at 0.017 μB per atom. From the squeezed cell to the stretched one, the integral of the spin density's size is 0.017, 0.017 and 0.017 μB per atom.", "A slope of under 1 eV in the volume is within the method's error, so even its sign is unsure.", "The remaining notes are on the crystal's structure and ground state.", "Its volume ends 6% smaller than in the measured structure from which it began. The calculation leaves out thermal and zero-point expansion.", "The magnetic order is undecided, since the lowest states are too close to rank with confidence. The spins lie 7.3 Å or more apart and hardly couple, so they would be paramagnetic at all but the lowest temperatures.", "The gap depends on the order: in r²SCAN+rVV10 and on the same k-points, another state, with opposed spins and no net moment, has a gap that is 0.05 eV wider."]}, "run_times": {"this_property": ["r²SCAN+rVV10 relaxation in a fixed cell, 11 runs (71 atoms, 60 k-points, spin-polarised): from 69 s (1 step) to 3.5 min (10 steps) on 16 vCPUs (AMD EPYC), summing to 27 min.", "r²SCAN+rVV10 single point with band energies, 3 runs (71 atoms, 60 k-points, bands at 68 k-points, spin-polarised): 69 to 84 s each on 16 vCPUs (AMD EPYC), summing to 3.8 min.", "Together these used 8.3 vCPU-hours."]}}